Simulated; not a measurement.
{"formula": "Ni2FeSe4", "space_group": "C2/m", "property": "surface energy and work function", "of": {"face": "(2 0 -1)", "termination": "Se, with Ni at 0.30 Å beneath it as cut"}, "method": {"name": "r²SCAN on a slab", "program": "dft", "known_error": "In our r²SCAN tests on four faces of Fe and Ni, work functions were 0.25 to 1.0 eV too low, and Fe's mean surface energy matched measurement; other magnets' are untested."}, "notes": ["The slab was started in the crystal's magnetic order, and no other was tried at the face.", "The surface stress is rough: in our test on one face of a metal, it went from 0.8 to 1.9 N/m with the mesh and the thickness.", "The moments are sizes, for each element's outermost atoms, however deep those lie. Each is within a sphere whose radius is about 0.4 of its atom's shortest bond, so a change in that bond at the face changes the value by that alone.", "The cut breaks 8.7 Ni–Se (2.47 Å) bonds per nm², for the two new faces together.", "The slab is bare and stoichiometric. A learned potential (PET-OMat) chose its cut and starting positions, from which r²SCAN relaxed it. A reconstruction may have been missed, and no other thickness was tried.", "The remaining notes are on the crystal's structure and ground state.", "A real form can lie above another if it is made at high pressure or temperature. DFT can also misrank two forms, as r²SCAN puts rutile above anatase, and hcp Co above bcc.", "A non-collinear magnetic order, of which none was calculated, may be lower.", "Without a U, r²SCAN can turn an insulating sulfide or selenide with moments into a metal, as r²SCAN did GaV₄S₈ in our tests, though most such metals had no gap in HSE06 either.", "r²SCAN can give a metal moments that are too large, or that the real one lacks, and can choose the wrong order."], "caution": "Some of these results are doubtful; see the notes after them.", "values": {"surface_energy_J_per_m2": 0.28, "work_function_eV": 5.29, "tensile_surface_stress_averaged_over_directions_N_per_m": 1.4, "outer_atoms_move_out_from_slab_middle_A": {"Se": 0.03}, "moment_within_spheres_of_topmost_atoms_μB": {"Ni": 0.8, "Fe": 3.4}, "their_moment_within_spheres_in_the_crystal_μB": {"Ni": 0.85, "Fe": 3.31}}, "structure": {"cell": {"a": 12.672, "b": 3.609, "c": 6.26, "beta": 119.18}, "sites": [["Ni", "4i", 0.2585, 0, 0.2729], ["Fe", "2a", 0, 0, 0], ["Se", "4i", 0.1265, 0, 0.4556], ["Se", "4i", 0.3646, 0, 0.0295]], "relaxed_in": "r²SCAN", "starting_structure": "a calculated one from the Materials Project", "slab": {"atoms": 14, "thickness_A": 10.9, "surface_cell": {"a": 3.61, "b": 6.63, "gamma": 74.2}}}, "ground_state": {"method": "r²SCAN", "program": "dft", "energy_above_hull_meV_per_atom": 48, "magnetic_order": "ferrimagnetic"}, "notes_on_the_results": {"notes": ["The atoms of so soft a crystal can stay where the learned potential left them, with forces under the limit, so the outer atoms' moves are unsure.", "The remaining notes are on the crystal's structure and ground state.", "Another structure of this formula, one built by analogy in space group Fd-3m, lies 44 meV per atom below the crystal."]}, "run_times": {"this_property": ["The learned potential PET-OMat, first guess at the structure, which DFT may not use (7 atoms): 13 s on 4 vCPUs (AMD EPYC).", "The learned potential PET-OMat, screening and relaxations of candidate slabs, 3 runs (at most 96 atoms): from 37 s (1 face) to 5.0 min (16 faces) on 16 vCPUs, summing to 6.3 min.", "r²SCAN relaxation in a fixed cell, 3 runs (spin-polarised, cell with vacuum): from 48 s (14 atoms, 60 k-points, 7 steps) to 3.1 min (28 atoms, 30 k-points, 7 steps) on 16 vCPUs (AMD EPYC), summing to 5.1 min.", "r²SCAN single point, 6 runs (spin-polarised): from 34 s (14 atoms, 135 k-points, cell with vacuum) to 3.3 min (28 atoms, 75 k-points, cell with vacuum) on 16 vCPUs (AMD EPYC), summing to 9.8 min.", "Together these used 5.7 vCPU-hours.", "These runs were for 3 cuts of its faces together."]}}